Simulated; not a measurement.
{"formula": "InSe", "space_group": "R3m", "property": "point defect", "of": {"defect": "Br on Se's site", "site": ["Se", "3a", 0, 0, 0.2832]}, "method": {"name": "HSE06 supercell at one k-point, with the atoms relaxed from where r²SCAN+rVV10 left them after a search in PBEsol, and corrected for its size, with r²SCAN+rVV10's changes of energy in a larger supercell of 128 atoms", "program": "VASP 6.6.1, with our DFT code for the band gap and the permittivities, and pydefect 0.10.1 for the correction", "known_error": "Twenty donors' levels were 0.13 eV from measured ones on average, but the eight deeper than 0.1 eV were 0.3 off and the worst 1.2; those tests had no larger supercell and no relaxation in the hybrid."}, "notes": ["A DX centre isn't ruled out, since the search has missed that deep state of charge −1 in other such donors. Only the nearest neighbours are listed, so longer bonds may be left out. An element's sites are numbered in the order in which the structure lists them.", "A shallow level's depth isn't the hybrid's own, since the model takes its mass and permittivity from the study in r²SCAN."], "caution": "The crystal's structure or ground state is in some doubt; see the notes after the results.", "structure": {"cell": {"a": 4.019, "c": 25.252}, "sites": [["In", "3a", 0, 0, 0], ["In", "3a", 0, 0, 0.1103], ["Se", "3a", 0, 0, 0.2832], ["Se", "3a", 0, 0, 0.4938]], "relaxed_in": "r²SCAN+rVV10", "starting_structure": "a calculated one from the Materials Project"}, "values": {"host_band_gap_eV": 1.15, "stable_charges": [1, 0], "transition_levels": [{"charges": "+1/0", "above_valence_band_eV": 1.13, "below_conduction_band_eV": 0.02, "kind": "shallow donor"}]}, "ground_state": {"method": "r²SCAN+rVV10", "program": "our DFT code", "energy_above_hull_meV_per_atom": 0, "magnetic_order": "none"}, "notes_on_the_results": {"notes": ["Charges from +1 to −1 were calculated, in a supercell of 48 atoms whose images lie 11.9 Å apart. There, at one mean-value k-point, away from Γ, VASP relaxed 16 defect structures with PBEsol, and then, with r²SCAN+rVV10, the best at each charge that the defect held. A relaxation stops, often at its first step in the second functional, once it is predicted to gain under 4 meV more in the first or 8 meV in the second, and that gain is counted. One that runs out of steps may have up to 50 meV left. The size correction (after Kumagai and Oba) uses a static permittivity of 7.6 to 10.7 by axis. Each of two sites of Se had its own search through the charges. The numbers here are for the site Se1, on which the defect costs least in r²SCAN+rVV10, to within 0.05 eV, at a charge of +1.", "VASP then relaxed the perfect cell and three of the defect's structures in HSE06, on the same lattice but without dispersion forces. The perfect cell's atoms moved by up to 0.03 Å, which gained 0.04 eV, and the defect's structures were given the same moves beforehand. The valence-band top is the perfect cell's highest level, moved by r²SCAN's step from its k-point to the true top, and the gap of 1.1 eV is HSE06's by our DFT code.", "With r²SCAN+rVV10, VASP also relaxed the states that are stable or nearly so in a larger supercell, of 128 atoms whose images lie 16.1 Å apart, and corrected them likewise. That changed their energies by +0.05 eV at +1, +0.02 eV at 0 and +0.03 eV at −1. HSE06 wasn't run in that cell, and its energies at those charges are given the same changes.", "As the Fermi level rises through the gap, the defect's charge goes from +1 to 0. (+1/0) is shallow: no deeper state of its electron was found, and a hydrogen-like model with a calculated band mass of 0.13 free-electron masses binds it by roughly 0.019 eV. No negative state was found to be stable in the gap (though the crossing (+1/−1) lies only 0.19 eV inside the conduction band).", "Counting from the valence-band top, the study from r²SCAN+rVV10's energies, in the same gap, has (+1/0) shallow, about 0.019 eV from the conduction-band bottom by a hydrogen-like model.", "At a charge of +1, it has 3 In at 2.80 Å, where Se had 3 In at 2.63 Å.", "At a charge of −1 it can rearrange, but the best such structure that was found misses being stable by 0.40 eV where it comes nearest: it has 3 In at 2.62 to 3.18 Å, where Se had 3 In at 2.63 Å, and lies 0.9 Å off the site.", "The defect's own relaxation in HSE06 gained 0.00 eV at +1, 0.01 eV at 0 and 0.01 eV at −1.", "The levels on the other site are only for information, and are from r²SCAN+rVV10's energies in the first supercell, counted from HSE06's valence-band top. On Se2 it costs as much in mid-gap, and has (+1/0) shallow, about 0.019 eV from the conduction-band bottom by a hydrogen-like model.", "The remaining notes are on the crystal's structure and ground state.", "At its size, the gap in r²SCAN+rVV10 is typically 20 to 40% too narrow, by our tests, and can be under half the real one."]}, "run_times": {"this_property": ["Our DFT code, r²SCAN single point, 2 runs (4 atoms): 4 s (100 k-points) and 9 s (392 k-points) on 4 vCPUs (AMD EPYC).", "Our DFT code, r²SCAN single point with band energies, 3 runs (4 atoms): from 7 s (196 k-points, bands at 4 k-points) to 11 s (242 k-points, bands at 150 k-points) on 4 vCPUs (AMD EPYC), summing to 26 s.", "Our DFT code, HSE06 single point (4 atoms, 196 k-points): 27 s on 16 vCPUs (AMD EPYC).", "Our DFT code, r²SCAN DFPT Γ-point phonons, permittivity and Born charges with their ground state (4 atoms, 242 k-points, further k-points of its own for the field's response): 24 s on 16 vCPUs (AMD EPYC).", "pydefect, finite-size charge corrections, 18 runs: 2 to 3 s each on 4 vCPUs, summing to 47 s.", "Its runs, timed or not, include those on the perfect crystal, and the semilocal search for the defect's structures."]}}